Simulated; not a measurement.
{"formula": "KZn2(BO3)Cl2", "space_group": "R32", "property": "point defect", "of": {"defect": "F on O's site"}, "method": {"name": "HSE06 supercell at one k-point, with the atoms held where r²SCAN left them after a search in PBEsol, and corrected for its size", "program": "VASP 6.6.1, with our DFT code for the band gap and the permittivities, and pydefect 0.10.1 for the correction"}, "notes": ["Charges from +1 to −1 were calculated, in a supercell of 54 atoms whose images lie 9.9 Å apart. There, at one mean-value k-point, away from Γ, VASP relaxed eleven defect structures with PBEsol, and then, with r²SCAN, the best at each charge that the defect held. A relaxation stops, often at its first step in the second functional, once it is predicted to gain under 4 meV more in the first or 8 meV in the second, and that gain is counted. One that runs out of steps may have up to 50 meV left. The size correction (after Kumagai and Oba) uses a static permittivity of 4.6 to 5.6 by axis.", "The remaining notes are on the crystal's structure and ground state.", "The gap in r²SCAN is typically 20 to 30% too narrow, by our tests."], "caution": "Some of these results are doubtful; see the notes after them.", "structure": {"cell": {"a": 4.948, "c": 26.383}, "sites": [["K", "3a", 0, 0, 0], ["Zn", "6c", 0, 0, 0.1944], ["B", "3b", 0, 0, 0.5], ["O", "9e", 0.2774, 0, 0.5], ["Cl", "6c", 0, 0, 0.2798]], "relaxed_in": "r²SCAN", "starting_structure": "a calculated one from the Materials Project"}, "values": {"host_band_gap_eV": 5.59, "stable_charges": [1, -1], "transition_levels": [{"charges": "+1/-1", "above_valence_band_eV": 4.1, "below_conduction_band_eV": 1.49}]}, "ground_state": {"method": "r²SCAN", "program": "our DFT code", "energy_above_hull_meV_per_atom": 0, "magnetic_order": "none"}, "notes_on_the_results": {"notes": ["VASP then ran HSE06 on three of the defect's structures and on the perfect cell, with the atoms held. Those are the states that were stable in r²SCAN or might become so, and the hybrid hasn't tested any other charge. The valence-band top is the perfect cell's highest level, moved by r²SCAN's step from its k-point to the true top, and the gap of 5.6 eV is HSE06's by our DFT code.", "As the Fermi level rises through the gap, the defect's charge goes from +1 to −1. (+1/−1) lies 4.10 eV above the valence-band top and 1.49 eV below the conduction-band bottom. It takes more than one electron at once (negative U), and there the charge 0 lies 0.40 eV higher.", "Counting from the valence-band top, the study from r²SCAN's energies, in the same gap, has (+1/−1) at 3.96 eV.", "At a charge of +1, it has 1 B at 1.44 Å, where O had 1 B at 1.37 Å and 2 Zn at 1.95 Å (of which 2 Zn are now 2.26 Å away). At a charge of −1, it has 1 B at 1.39 Å, where O had 1 B at 1.37 Å and 2 Zn at 1.95 Å (of which 2 Zn are now 3.07 to 3.47 Å away), and lies 2.5 Å off the site, and one B atom has moved 0.9 Å off its site.", "At a charge of −1 it has moved so far that it is really an interstitial beside a vacancy. Only the nearest neighbours are listed, so longer bonds may be left out.", "HSE06 often makes so wide a gap too narrow, by a few tenths of an eV or, in the widest, by over 2 eV, so levels may lie further from one edge or both than is given, and one just inside the true gap may be missed."], "on_the_method": {"known_error": "Twenty donors' levels were 0.13 eV from measured ones on average, but the eight deeper than 0.1 eV were 0.3 off and the worst 1.2."}}, "run_times": {"this_property": ["Our DFT code, r²SCAN single point (9 atoms, 50 k-points): 5 s on 4 vCPUs (AMD EPYC).", "Our DFT code, HSE06 single point with band energies (9 atoms, 32 k-points, bands at 1 k-point): 23 s on 16 vCPUs (AMD EPYC).", "Our DFT code, r²SCAN single point with band energies (9 atoms, 108 k-points, bands at 4 k-points): 5 s on 4 vCPUs (AMD EPYC).", "Our DFT code, r²SCAN DFPT Γ-point phonons, permittivity and Born charges with their ground state (9 atoms, 50 k-points, further k-points of its own for the field's response): 16 s on 16 vCPUs (AMD EPYC).", "pydefect, finite-size charge corrections, 12 runs: 2 to 3 s each on 4 vCPUs, summing to 28 s.", "Its runs, timed or not, include those on the perfect crystal, and the semilocal search for the defect's structures."]}}